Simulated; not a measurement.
{"formula": "AgScCr2O8·2H2O", "space_group": "P-1", "property": "surface energy and band edges", "of": {"face": "(0 1 0)", "termination": "H, with half a plane of O2H2 at 0.28 Å and O at 0.70 Å beneath it as cut"}, "method": {"name": "r²SCAN on a slab, with HSE06 for the band edges that are marked so", "program": "dft", "known_error": "In our tests on ten faces, ionisation energies were on average 0.4 eV off in HSE06 and 0.8 in r²SCAN, and up to 1.1 and 1.7 too low (MgO), and seven faces' affinities 0.3 and 0.4 eV off on average, and up to 0.9 and 1.2; the surface energy is untested."}, "notes": ["The cut isn't flat, but goes round some atoms.", "The cut breaks 4.9 Ag–O (2.41 Å) bonds per nm², besides 9.8 H···O (1.73 to 1.78 Å) hydrogen bonds, for the two new faces together.", "The slab is bare and stoichiometric. A learned potential (PET-OMat) chose its cut and starting positions, from which r²SCAN relaxed it, with its middle held. A reconstruction may have been missed.", "The remaining notes are on the crystal's structure and ground state.", "The gap in r²SCAN is typically 20 to 30% too narrow, by our tests."], "caution": "Some of these results are doubtful; see the notes after them.", "values": {"surface_energy_J_per_m2": 0.26, "ionisation_energy_eV": 6.27, "electron_affinity_eV": 4.57, "ionisation_energy_hse06_eV": 7.05, "electron_affinity_hse06_eV": 4.21, "gap_at_face_eV": 1.7, "tensile_surface_stress_averaged_over_directions_N_per_m": 1.1, "outer_atoms_move_out_from_slab_middle_A": {"H": -0.13}}, "structure": {"cell": {"a": 5.585, "b": 6.04, "c": 7.32, "alpha": 110.95, "beta": 90.16, "gamma": 117.43}, "sites": [["Ag", "1a", 0, 0, 0], ["Sc", "1b", 0, 0, 0.5], ["Cr", "2i", 0.3647, 0.7627, 0.1825], ["O", "2i", 0.1744, 0.9201, 0.2474], ["O", "2i", 0.2196, 0.4201, 0.5613], ["O", "2i", 0.2153, 0.4786, 0.2118], ["O", "2i", 0.319, 0.0367, 0.6759], ["O", "2i", 0.3883, 0.7025, 0.9539], ["H", "2i", 0.2415, 0.493, 0.459], ["H", "2i", 0.2938, 0.5633, 0.697]], "relaxed_in": "r²SCAN", "starting_structure": "a measured one from the Crystallography Open Database", "slab": {"atoms": 90, "thickness_A": 24.5, "surface_cell": {"a": 5.58, "b": 7.32, "gamma": 89.8}}}, "ground_state": {"method": "r²SCAN", "program": "dft", "energy_above_hull_meV_per_atom": 0, "magnetic_order": "none"}, "notes_on_the_results": {"notes": ["Relaxing moves H atoms by up to 1.7 Å, so the values are of a face that has rearranged, and may no longer end as it was cut."]}, "run_times": {"this_property": ["The learned potential PET-OMat, first guess at the structure, which DFT may not use (18 atoms): 10 s on 4 vCPUs (Intel Xeon).", "The learned potential PET-OMat, screening and relaxations of candidate slabs, 3 runs (at most 128 atoms): from 2.7 min (1 face) to 13 min (16 faces) on 16 vCPUs, summing to 20 min.", "r²SCAN relaxation in a fixed cell, 6 runs (cell with vacuum): from 39 s (54 atoms, 9 k-points, 15 steps) to 2.1 min (144 atoms, 6 k-points, 8 steps) on 16 vCPUs, summing to 8.0 min.", "r²SCAN single point, 11 runs: from 6 s (36 atoms, 30 k-points) to 80 s (108 atoms, 12 k-points, cell with vacuum) on 16 vCPUs, summing to 6.7 min.", "r²SCAN single point (18 atoms, 60 k-points): 11 s on 4 vCPUs (Intel Xeon).", "r²SCAN single point with band energies, 3 runs (cell with vacuum): from 2.3 min (90 atoms, 12 k-points, bands at 29 k-points) to 2.7 min (144 atoms, 6 k-points, bands at 17 k-points) on 16 vCPUs (Intel Xeon), summing to 7.5 min.", "r²SCAN single point with band energies, 2 runs (18 atoms, 48 k-points, bands at 1 k-point): 23 to 24 s each on 4 vCPUs (Intel Xeon).", "HSE06 single point with band energies (18 atoms, 48 k-points, bands at 7 k-points): 23 s on 16 vCPUs (Intel Xeon).", "HSE06 single point, 3 runs (cell with vacuum): from 1.7 min (72 atoms, 4 k-points) to 3.3 min (108 atoms, 4 k-points) on 16 vCPUs (Intel Xeon), summing to 6.8 min.", "Together these used 13 vCPU-hours.", "These runs were for 3 cuts of its faces together."]}}